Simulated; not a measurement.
{"film": "amorphous Ga–Zn oxide (Ga:Zn = 1:1)", "defect": "one added H", "method": "Plane-wave PAW DFT in VASP 6.6.1, with the potentials In_d, Ga_d_GW, Zn, O and H, at 450 eV, in a periodic amorphous cell of about 72 metal atoms, made self-consistent at the one k-point (¼, ¼, ¼). Each run begins with a rough one in PBEsol, which in a charged cell gives a BRMIX warning, as it starts from neutral atoms. Every run is a single point at a structure that r²SCAN relaxed in our DFT code, in a cell that a learned potential had quenched. A defect's structure is a minimum from a search about one site. It needn't be the lowest there, nor its charge the stable one. The cell has one defect for about 100 O, and a uniform background cancels any charge. Its O are matched to the perfect film's by the least movement, which also names any vacant site, and a distance from the defect is from the nearest of that site and its H. r²SCAN and LAK are meta-GGAs, and HSE06 is a screened hybrid. A quadrupole coupling, as NMR sees it, is C_Q = eQV_zz/h, where V_zz is the largest principal value in size of the electric field gradient at the nucleus, with the atoms at rest and no spin. η is that tensor's asymmetry, from 0 to 1, and near 1 the sign of C_Q means little. Q is 2.85783 for ²H, −25.58 for ¹⁷O, 772 for ¹¹⁵In, 107 for ⁷¹Ga and 122 for ⁶⁷Zn, in mb (Pyykkö, Mol. Phys. 116, 1328, 2018), the last good to 8%. The cores are frozen, so their polarisation is left out. The atoms described are any H, any hydroxyl's O, the nearest metal to any H on metal and, where electrons are trapped, the nearby metal or pair of metals whose spheres gain most s electrons in r²SCAN. Beside an H, those must also match the metals that hold the electrons in our DFT code. If that leaves no O or no metal, the most changed one is added, which is that within 4 Å whose 1s level the defect moves most, up or down. In, Ga and Zn count as bonded to O within 2.65, 2.35 and 2.5 Å, and to H within 2.45, 2.2 and 2.25, and H to O within 1.3.", "film's_making": "The film is modelled by 8 cubic, periodic and stoichiometric cells of 162 atoms, with no surface and no hydrogen of their own. A learned potential cooled each from a melt, at 10 K/ps from 1,900 to 700 K, at no pressure. r²SCAN relaxed the cells to zero pressure, though a cube keeps a shear stress of about 1 GPa, and aged them: it put a vacancy (neutral, and +2) or a proton at each O, or a hydride beside each metal atom, relaxed, undid that and relaxed again, and kept any form that was over 0.04 eV lower with no O–O or metal–metal bond. A wider search can still find lower ones. A sputtered or ALD film isn't made so, and its structure may differ.", "known_errors": "Against PySCF's r²SCAN with all electrons in 11 small molecules, the gradients at In, Ga and Zn were on average 10 to 12% too small with the usual potentials, and 2 to 4% with semicore ones, which free the next s and p shells. With either they were about 4% too small at O, and 3% too large at H. In four cells of amorphous InGaZnO₄, semicore potentials raised In's by 10%, Ga's by 9% and Zn's by 4%. No value here is corrected for that. In five defects' cells with the usual potentials, a cutoff of 600 eV or four k-points moved an element's in r²SCAN by under 1% on average. No larger cell was tried, and no second code has repeated a film.", "lab_check": "Against seven measured couplings of Zn, Ga and O in crystalline oxides and hydroxides, r²SCAN's median miss was 20%, which misses our bar of 15%, LAK's 20% and HSE06's 18%. r²SCAN's were 20 to 26% too small at three Ga, 43% at the one Zn, and up to 17% too large at three O. With semicore potentials, which we tried afterwards, its median miss was 18%. We found none at In or H, or in a film.", "series": "Quadrupole couplings: added H atoms in amorphous Ga–Zn oxide (Ga:Zn = 1:1)", "cell": {"name": "cell 1, site 118", "atoms_with_no_defect": "Ga36 Zn36 O90", "side_Å": 12.61, "film's_density_g/cm³": 5.17}, "charge": "−1", "hydrogen_is": "H on metal", "atoms_within_4_Å_of_the_defect_or_described_below,_by_their_numbers_in_this_cell,_xyz_in_Å": "H 162: 0.00 0.00 0.00; Zn 54: -1.48 0.52 -0.69; Zn 47: -0.19 -1.32 1.15; Ga 19: 2.46 -0.06 0.06; O 122: -2.08 -1.39 0.25; O 85: 1.84 -1.23 1.35; O 147: 1.91 1.63 0.66; O 118: 2.09 -0.51 -1.68; O 103: -1.90 1.76 0.89; O 153: -0.82 0.61 -2.56; O 86: 0.49 -2.83 -0.90; O 149: -1.03 -0.69 2.81; Zn 49: 1.13 0.83 -2.77; Ga 20: -1.67 1.04 2.59; Zn 68: -1.57 -2.71 -1.04; Ga 35: 1.39 3.06 -0.39; Ga 33: 1.66 -2.24 -2.25; O 113: -0.02 1.93 3.08; Ga 18: 1.68 2.10 2.46; O 142: 1.38 2.65 -2.18; O 140: -3.50 0.68 -1.11; O 88: 0.02 3.73 0.57; Zn 48: -1.29 -1.05 -3.39; O 101: -0.35 -3.45 1.71", "about_this_form": ["This form came from a search for H on metal, which usually isn't the lowest at this charge: in r²SCAN a hydroxyl beside a metal–metal bond is often lower."], "nuclei": [{"nucleus": "²H of atom 162", "is": "an H on metal", "neighbours_(and_how_many_O_each_metal_has)": "Zn at 1.72 Å (4 O), Zn at 1.76 Å (4 O); nearest O at 2.52 and 2.59 Å", "C_Q_MHz": {"r²SCAN": 0.04, "LAK": 0.041, "HSE06": 0.042}, "η": {"r²SCAN": 0.95, "LAK": 0.95, "HSE06": 0.92}}, {"nucleus": "¹⁷O of atom 122", "is": "the most changed O within 4 Å", "neighbours_(and_how_many_O_each_metal_has)": "Ga at 1.84 Å (4 O), Zn at 1.92 Å (4 O), Zn at 2.10 Å (4 O), Zn at 2.21 Å (4 O)", "from_the_defect_Å": 2.52, "in_the_perfect_film": "Ga at 1.90 Å (4 O), Zn at 1.97 Å (4 O), Zn at 2.01 Å (4 O), Zn at 2.22 Å (5 O)", "moved_from_there_Å": 0.32, "in_the_perfect_film_in_r²SCAN": {"C_Q_MHz": -3.35, "η": 0.34}, "C_Q_MHz": {"r²SCAN": -4.23, "LAK": -4.07, "HSE06": -4.4}, "η": {"r²SCAN": 0.26, "LAK": 0.28, "HSE06": 0.24}}, {"nucleus": "⁶⁷Zn of atom 54", "is": "the nearest metal to an H on metal", "neighbours": "O at 1.99, 2.05, 2.06 and 2.21 Å; H at 1.72 Å; nearest metal Zn at 2.91 Å", "from_the_defect_Å": 1.72, "in_the_perfect_film": "O at 1.90, 1.96, 1.98, 2.22 and 2.37 Å; nearest metal Zn at 2.95 Å", "moved_from_there_Å": 0.32, "in_the_perfect_film_in_r²SCAN": {"C_Q_MHz": -25.9, "η": 0.5}, "C_Q_MHz": {"r²SCAN": 23.6, "LAK": 24.5, "HSE06": 24.3}, "η": {"r²SCAN": 0.1, "LAK": 0.11, "HSE06": 0.11}}], "other_atoms_within_4_Å": {"columns": "the atom (and its neighbours), its distance from the defect in Å, C_Q in MHz in the perfect film in r²SCAN, the same here in r²SCAN, LAK and HSE06, and η here in r²SCAN", "rows": ["Zn 47 (4 O and 1 H, was 4 O) 1.76 16.3 14.4 14.8 14.8 0.58", "Ga 19 (4 O) 2.46 10.8 11.4 11.4 11.8 0.83", "O 85 (Ga2Zn) 2.59 6.50 5.78 5.38 5.93 0.72", "O 147 (Ga3) 2.60 5.40 6.12 5.74 6.34 0.33", "O 118 (Ga2Zn) 2.73 5.75 5.98 5.63 6.13 0.52", "O 103 (Ga2Zn2) 2.74 4.32 3.70 3.60 3.80 0.91", "O 153 (Zn4) 2.76 1.71 1.12 1.04 1.11 0.67", "O 86 (Ga2Zn) 3.01 5.67 5.85 5.59 6.00 0.29", "O 149 (Ga2Zn) 3.07 5.44 5.53 5.17 5.70 0.64", "Zn 49 (4 O) 3.11 -10.9 13.0 13.0 13.2 0.52", "Ga 20 (5 O) 3.25 -11.3 -13.0 -13.2 -13.5 0.72", "Zn 68 (4 O) 3.31 -23.8 -25.4 -25.7 -26.2 0.52", "Ga 35 (4 O) 3.38 -18.0 -16.7 -16.6 -17.6 0.27", "Ga 33 (4 O) 3.58 12.7 12.8 12.7 13.0 0.88", "O 113 (Ga3) 3.63 5.28 5.35 4.95 5.56 0.40", "Ga 18 (4 O) 3.64 11.9 -11.4 -11.3 -11.8 0.68", "O 142 (GaZn2) 3.70 3.70 3.75 3.51 3.88 0.69", "O 140 (GaZn3) 3.73 2.76 2.76 2.68 2.84 0.75", "O 88 (Ga2Zn) 3.77 5.48 5.59 5.33 5.69 0.44", "Zn 48 (4 O) 3.78 11.0 13.3 13.6 13.6 0.46", "O 101 (GaZn3) 3.87 -3.10 -3.26 -3.10 -3.38 0.80"]}, "run_times": ["r²SCAN ground state, with core levels and field gradients, in VASP, 2 runs (162 to 163 atoms): 651 to 800 s each on 16 vCPUs (AMD EPYC).", "LAK ground state, with core levels and field gradients, in VASP (163 atoms): 606 s on 16 vCPUs (Intel Xeon).", "HSE06 ground state, with core levels and field gradients, in VASP (163 atoms): 3,084 s on 16 vCPUs (AMD EPYC)."]}